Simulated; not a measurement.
{"formula": "ScOF", "space_group": "P2_1/c", "property": "surface energy and band edges", "of": {"face": "(1 0 0)", "termination": "F, with Sc at 1.27 Å beneath it as cut"}, "method": {"name": "r²SCAN on a slab, with HSE06 for the band edges that are marked so", "program": "dft", "known_error": "In our tests on ten faces, ionisation energies were on average 0.4 eV off in HSE06 and 0.8 in r²SCAN, and up to 1.1 and 1.7 too low (MgO), and seven faces' affinities 0.3 and 0.4 eV off on average, and up to 0.9 and 1.2; the surface energy is untested."}, "notes": ["The band edges are the crystal's own, and leave out the face's states in the gap.", "The cut breaks 14.8 Sc–F (2.13 Å) bonds per nm², for the two new faces together.", "The slab is bare and stoichiometric. A learned potential (PET-OMat) chose its cut and starting positions, from which r²SCAN relaxed it, with its middle held. A reconstruction may have been missed.", "The remaining notes are on the crystal's structure and ground state.", "The gap in r²SCAN is typically 20 to 30% too narrow, by our tests."], "caution": "The crystal's structure or ground state is in some doubt; see the notes after the results.", "values": {"surface_energy_J_per_m2": 0.87, "ionisation_energy_eV": 7.91, "electron_affinity_eV": 2.86, "ionisation_energy_hse06_eV": 8.65, "electron_affinity_hse06_eV": 2.25, "gap_at_face_eV": 4.63, "filled_surface_states_above_valence_top_eV": 0.25, "empty_surface_states_below_conduction_bottom_eV": 0.16, "tensile_surface_stress_averaged_over_directions_N_per_m": 0.7, "outer_atoms_move_out_from_slab_middle_A": {"F": -0.08}}, "structure": {"cell": {"a": 5.167, "b": 5.146, "c": 5.236, "beta": 99.79}, "sites": [["Sc", "4e", 0.1918, 0.0275, 0.2876], ["O", "4e", 0.0441, 0.7462, 0.5123], ["F", "4e", 0.4424, 0.1724, 0.6598]], "relaxed_in": "r²SCAN", "starting_structure": "a calculated one from the Materials Project", "slab": {"atoms": 36, "thickness_A": 15.3, "surface_cell": {"a": 5.15, "b": 5.24, "gamma": 90.0}}}, "ground_state": {"method": "r²SCAN", "program": "dft", "energy_above_hull_meV_per_atom": 0, "magnetic_order": "none"}, "notes_on_the_results": {"notes": ["The remaining notes are on the crystal's structure and ground state.", "Learned potentials relaxed some other structures of this formula and put them higher, and DFT didn't calculate them, so one may still be lower."]}, "run_times": {"this_property": ["The learned potential PET-OMat, first guess at the structure, which DFT may not use (12 atoms): 9 s on 4 vCPUs (AMD EPYC).", "The learned potential PET-OMat, screening and relaxations of candidate slabs, 3 runs (at most 128 atoms): from 45 s (1 face) to 4.0 min (15 faces) on 16 vCPUs, summing to 6.1 min.", "r²SCAN relaxation in a fixed cell (24 atoms, 16 k-points, cell with vacuum, 4 steps): 22 s on 4 vCPUs (Intel Xeon 6975P-C).", "r²SCAN relaxation in a fixed cell, 5 runs (cell with vacuum): from 12 s (24 atoms, 16 k-points, 5 steps) to 24 s (72 atoms, 9 k-points, 4 steps) on 16 vCPUs (AMD EPYC), summing to 93 s.", "r²SCAN single point, 9 runs: from 5 s (12 atoms, 80 k-points) to 33 s (36 atoms, 16 k-points, cell with vacuum) on 4 vCPUs, summing to 2.2 min.", "r²SCAN single point, 3 runs (cell with vacuum): from 12 s (36 atoms, 16 k-points) to 23 s (72 atoms, 9 k-points) on 16 vCPUs (AMD EPYC), summing to 48 s.", "r²SCAN single point with band energies, 3 runs (cell with vacuum): from 19 s (36 atoms, 16 k-points, bands at 28 k-points) to 42 s (72 atoms, 9 k-points, bands at 20 k-points) on 16 vCPUs (AMD EPYC), summing to 82 s.", "r²SCAN single point with band energies, 2 runs (12 atoms, bands at 1 k-point): 7 s (36 k-points) and 8 s (54 k-points) on 4 vCPUs (AMD EPYC).", "HSE06 single point with band energies (12 atoms, 36 k-points, bands at 5 k-points): 10 s on 16 vCPUs (AMD EPYC).", "HSE06 single point, 3 runs (cell with vacuum): from 96 s (24 atoms, 9 k-points) to 6.7 min (48 atoms, 4 k-points) on 16 vCPUs (AMD EPYC), summing to 11 min.", "Together these used 5.8 vCPU-hours.", "These runs were for 3 cuts of its faces together."]}}